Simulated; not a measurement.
{"formula": "AgBiZrS4", "space_group": "Imma", "property": "Seebeck coefficient against doping and temperature", "of": {"carriers": "electrons"}, "method": {"name": "Boltzmann equation at a constant relaxation time, on HSE06's bands with spin–orbit coupling, as our own script fitted them to its levels and r²SCAN's", "program": "The DFT code and BoltzTraP2 26.3.1", "known_error": "In our tests on 16 doped crystals with gaps under 1 eV in r²SCAN, it missed 66 measured coefficients by 20 μV/K in the median, and nine in ten by under 70."}, "notes": ["BoltzTraP2 interpolated the bands from 299 k-points that symmetry leaves distinct, and misses further points near the edges by about 1 meV.", "Each mass is that of one parabolic band with as many electrons and the same conductivity or Seebeck coefficient.", "While one sign of carrier conducts, the coefficient depends on how the relaxation time changes with energy, and not on its length. The second set of values has scattering in proportion to the density of states, which in doped crystals missed measurements by more, nearly always falling short, and sometimes had the wrong sign.", "Doping only moves the Fermi level in the static crystal's bands, which is crude at 10²¹ per cm³. Phonon drag and polarons are left out, and whether the crystal can be so doped or so heated isn't calculated.", "The remaining notes are on the crystal's structure and ground state.", "r²SCAN puts Cu's and Ag's filled d levels too high, so such a compound's gap is typically 0.6 to 1.1 eV too narrow, and can close."], "caution": "Some of these results are doubtful; see the notes after them.", "values": {"net_doping_per_cm3": [1e+18, 1e+19, 1e+20, 1e+21], "seebeck_coefficient_microvolt_per_K": {"300 K": [-430, -242, -114, -23], "600 K": [-556, -361, -185, -48], "900 K": [-617, -421, -232, -72]}, "seebeck_coefficient_with_scattering_by_density_of_states_microvolt_per_K": {"300 K": [-353, -166, -38, -4], "600 K": [-462, -268, -108, -13], "900 K": [-532, -337, -159, -25]}, "seebeck_coefficient_by_axis_microvolt_per_K": {"a": {"300 K": [-443, -255, -125, -31], "600 K": [-574, -378, -200, -60], "900 K": [-635, -439, -248, -85]}, "b": {"300 K": [-428, -241, -111, -11], "600 K": [-550, -354, -178, -26], "900 K": [-605, -408, -218, -49]}, "c": {"300 K": [-392, -201, -47, -4], "600 K": [-479, -283, -102, -28], "900 K": [-524, -338, -152, -76]}}, "conductivity_over_relaxation_time_1e18_per_ohm_m_s": {"300 K": [0.054, 0.53, 4.7, 32], "600 K": [0.046, 0.46, 4.3, 31], "900 K": [0.041, 0.41, 3.9, 28]}, "conductivity_over_relaxation_time_by_axis_1e18_per_ohm_m_s": {"a": {"300 K": [0.068, 0.68, 6.8, 60], "600 K": [0.067, 0.67, 6.7, 59], "900 K": [0.065, 0.65, 6.4, 54]}, "b": {"300 K": [0.073, 0.71, 6.2, 35], "600 K": [0.061, 0.61, 5.6, 32], "900 K": [0.052, 0.51, 4.8, 29]}, "c": {"300 K": [0.02, 0.18, 0.96, 1.3], "600 K": [0.011, 0.1, 0.67, 1.4], "900 K": [0.0065, 0.063, 0.48, 1.5]}}, "undoped_seebeck_coefficient_microvolt_per_K": {"900 K": 75}, "undoped_seebeck_coefficient_with_scattering_by_density_of_states_microvolt_per_K": {"900 K": -197}, "undoped_seebeck_coefficient_by_axis_microvolt_per_K": {"a": {"900 K": -302}, "b": {"900 K": -181}, "c": {"900 K": 828}}, "undoped_conductivity_over_relaxation_time_1e18_per_ohm_m_s": {"900 K": 0.0021}, "undoped_conductivity_over_relaxation_time_by_axis_1e18_per_ohm_m_s": {"a": {"900 K": 0.0024}, "b": {"900 K": 0.0021}, "c": {"900 K": 0.0019}}, "undoped_carriers_of_each_sign_per_cm3": {"900 K": 2.4e+16}, "fermi_level_above_the_conduction_band_bottom_eV": {"300 K": [-0.06, 0.01, 0.11, 0.37], "600 K": [-0.19, -0.07, 0.07, 0.35], "900 K": [-0.35, -0.17, 0.03, 0.33]}, "conductivity_mass_in_electron_masses": {"300 K": [0.53, 0.54, 0.6, 0.88], "600 K": [0.61, 0.61, 0.65, 0.92], "900 K": [0.69, 0.69, 0.72, 1.0]}, "seebeck_mass_in_electron_masses": {"300 K": [0.61, 0.64, 0.91, 0.77], "600 K": [0.81, 0.82, 0.91, 0.8], "900 K": [0.88, 0.88, 0.9, 0.83]}, "highest_power_factor_over_relaxation_time_1e10_W_per_m_K2_s": {"300 K": 6.4, "600 K": 16, "900 K": 24}, "doping_at_that_power_factor_per_cm3": {"300 K": 2e+20, "600 K": 2e+20, "900 K": 3e+20}, "seebeck_coefficient_at_that_power_factor_microvolt_per_K": {"300 K": -94, "600 K": -142, "900 K": -162}, "with_a_coefficient_of_at_least_100_microvolt_per_K": {"highest_power_factor_over_relaxation_time_1e10_W_per_m_K2_s": {"300 K": 6.4}, "doping_at_that_power_factor_per_cm3": {"300 K": 1e+20}, "seebeck_coefficient_at_that_power_factor_microvolt_per_K": {"300 K": -100}}, "gap_of_these_bands_eV": 1.32}, "structure": {"cell": {"a": 7.638, "b": 7.91, "c": 11.264}, "sites": [["Ag", "4e", 0, 0.25, 0.6313], ["Bi", "4a", 0, 0, 0], ["Zr", "4c", 0.25, 0.25, 0.25], ["S", "8h", 0, 0.0256, 0.2476], ["S", "8i", 0.2458, 0.25, 0.477]], "relaxed_in": "r²SCAN", "starting_structure": "a calculated one from the Alexandria database"}, "ground_state": {"method": "r²SCAN", "program": "dft", "energy_above_hull_meV_per_atom": 0, "magnetic_order": "none"}, "notes_on_the_results": {"notes": ["The bands are r²SCAN's, corrected by a fit to HSE06's own levels at 36 k-points. Near the edges the fit misses a point that is left out of it by about 2 meV, on average.", "The bands have a gap of 1.32 eV, against a gap of 0.88 eV in r²SCAN with spin–orbit coupling.", "Within 0.3 eV of their bottom, the conduction bands have minima at Γ (one valley).", "The undoped values hang on the gap, and the coefficient above all on the assumption that electrons and holes have the same relaxation time. At 900 K the two sets disagree even in its sign, so the bands alone don't settle it. At 900 K they hold only for a perfect crystal, since a real one's defects can outnumber so few carriers. At 300 and 600 K the gap is too wide for the sums to give them.", "The values without an axis are for grains of all orientations side by side. It can conduct under 5% as well along c as it does at best, so the coefficient there is of little use, and a few carriers of the other sign can set it.", "The highest power factor is sought among the dopings of 10¹⁷ to 10²¹ per cm³ that give the coefficient the carriers' own sign, and leave the Fermi level within 0.5 eV of the gap. At 300 K its coefficient is under 100 μV/K in size, so the carriers' own conduction of heat would leave a poor thermoelectric."]}, "run_times": {"this_property": ["r²SCAN+SOC single point with band energies, 9 runs (14 atoms, 3×3×3 k-mesh): from 11 s (bands at 6 k-points) to 43 s (bands at 80 k-points) on 16 vCPUs (AMD EPYC), summing to 3.6 min.", "Gaussian-process model of a hybrid's correction to the bands, 3 runs: 1 to 2 s each on 4 vCPUs (AMD EPYC), summing to 4 s.", "HSE06+SOC single point with band energies, 3 runs (14 atoms, 16 k-points, light settings): from 54 s (bands at 12 k-points) to 67 s (bands at 9 k-points) on 32 vCPUs (AMD EPYC), summing to 3.0 min.", "BoltzTraP2, band interpolation and Boltzmann transport (14 atoms, 9 bands, 299 irreducible k-points): 10 s on 4 vCPUs (AMD EPYC).", "BoltzTraP2, band interpolation and search for valleys (14 atoms, 9 bands, 299 irreducible k-points): 7 s on 4 vCPUs (AMD EPYC).", "Together these used 2.6 vCPU-hours."]}}